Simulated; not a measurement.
{"formula": "Fr3BiO4", "space_group": "P-1", "property": "relaxed structure and formation energy", "method": {"name": "r²SCAN+rVV10", "program": "dft", "known_error": "On compounds with a large volume per atom in our tests, it missed measured formation enthalpies by 0.06 eV per atom and volumes by 1.7% on average."}, "notes": ["The values with spin–orbit coupling rest on a further run, with no atom moved. All the others leave it out. In our tests on four compounds of Pb, formation energies lay 0.12 eV per atom below measured enthalpies on average without the coupling, and 0.03 below with it.", "The hull is built from a list of measured and predicted phases of these elements, in the same method. Most of those were relaxed by a learned potential and then loosely by DFT, which in a few left the potential's cell as it was.", "A label such as Fr1 counts that element's sites, in the structure's order.", "The formation energy is relative to bcc Fr (a calculated form, as the solid has never been made), rhombohedral Bi and O₂ molecules.", "Nearly all the compounds of Fr from which the hull is built are copies of like elements' compounds, so a missing competing phase is likelier than usual.", "Francium has no stable isotope, so this crystal is radioactive.", "The gap in r²SCAN+rVV10 is typically 20 to 30% too narrow, by our tests."], "caution": "Some of these results are doubtful; see the notes after them.", "structure": {"cell": {"a": 6.855, "b": 7.598, "c": 8.91, "alpha": 114.5, "beta": 89.3, "gamma": 107.29}, "sites": [["Fr", "2i", 0.1663, 0.2465, 0.4134], ["Fr", "2i", 0.1793, 0.3089, 0.9232], ["Fr", "2i", 0.33, 0.7651, 0.8027], ["Bi", "2i", 0.3536, 0.7745, 0.3397], ["O", "2i", 0.0619, 0.5789, 0.3061], ["O", "2i", 0.3164, 0.8423, 0.1478], ["O", "2i", 0.3272, 0.988, 0.5763], ["O", "2i", 0.5048, 0.4389, 0.7081]], "relaxed_in": "r²SCAN+rVV10", "before_relaxation": {"source": "a guess, made by putting other elements into another crystal's structure, with its cell estimated from like compounds, by learned potentials and a fit to DFT's volumes", "space_group": "P-1", "cell": {"a": 7.164, "b": 7.377, "c": 8.529, "alpha": 103.55, "beta": 96.68, "gamma": 105.75}, "sites": [["Fr", "2i", 0.1484, 0.2642, 0.4557], ["Fr", "2i", 0.1624, 0.2697, 0.9758], ["Fr", "2i", 0.3319, 0.7275, 0.8286], ["Bi", "2i", 0.3557, 0.8107, 0.3216], ["O", "2i", 0.0822, 0.5895, 0.2785], ["O", "2i", 0.2819, 0.9695, 0.1659], ["O", "2i", 0.334, 0.9464, 0.5682], ["O", "2i", 0.4846, 0.3753, 0.7672]]}}, "values": {"formation_energy_eV_per_atom": -1.399, "energy_above_hull_meV_per_atom": 0, "band_gap_eV": 1.81, "gap_is_direct": false, "least_direct_gap_eV": 1.87, "density_g_per_cm3": 7.82, "volume_Å3_per_atom": 24.99, "magnetic_order": "none", "formation_energy_with_spin_orbit_eV_per_atom": -1.356, "band_gap_with_spin_orbit_eV": 1.82, "least_direct_gap_with_spin_orbit_eV": 1.86, "dimensions_of_bonding": 3, "is_polar": false, "nearest_neighbours_Å": {"Bi–O": 2.02, "Fr–O": 2.88}, "neighbours": {"Fr1": "7 O at 2.97 to 3.45 Å", "Fr2": "8 O at 3.13 to 3.92 Å, 1 Bi at 3.80 Å and 1 Fr at 3.89 Å", "Fr3": "5 O at 2.88 to 3.13 Å", "Bi": "5 O at 2.02 to 2.28 Å [BiO₅ trigonal bipyramid]", "O1 and O4": "1 Bi at 2.03 to 2.04 Å and 5 Fr at 2.88 to 3.41 Å", "O2": "1 Bi at 2.02 Å and 6 Fr at 2.89 to 3.92 Å", "O3": "2 Bi at 2.11 and 2.28 Å (104° apart) and 4 Fr at 3.13 to 3.42 Å"}, "shortest_distances_of_other_pairs_Å": {"Bi–Bi": 3.44, "Fr–Fr": 3.87}, "lowest_mixture_of_other_formulas": [{"formula": "Fr3BiO3", "space_group": "P2_13", "share_of_atoms": 0.656, "formation_energy_eV_per_atom": -1.479, "structure_is_by_analogy": true}, {"formula": "FrO2", "space_group": "Cmmm", "share_of_atoms": 0.188, "formation_energy_eV_per_atom": -0.95, "structure_is_by_analogy": true}, {"formula": "FrBiO3", "space_group": "R-3", "share_of_atoms": 0.156, "formation_energy_eV_per_atom": -1.255, "structure_is_by_analogy": true}], "energy_above_that_mixture_meV_per_atom": -55}, "notes_on_the_results": {"notes": ["DFT reaches this structure both by itself and after a learned potential has taken the relaxation's first steps. No distortion of lower symmetry was looked for, except any that an order of spins or orbitals brings, so the crystal may be unstable against one.", "The crystal's relaxation moved far from the starting structure.", "Through its 5 O, Bi shares an edge with 1 Bi. That count leaves out Fr.", "No moments survive from a start with parallel spins.", "The band gap is indirect, from the zone-boundary point k = (0, 0.5, 0) to Γ. The least direct gap lies at Γ. Here k is in the reciprocal axes of the conventional cell."]}, "run_times": {"relaxation_and_ground_state": ["The learned potential PET-MAD, first guess at the structure, which DFT may not use (16 atoms): 19 s on 4 vCPUs (AMD EPYC).", "r²SCAN+rVV10 single point, 3 runs (16 atoms): from 21 s (120 k-points) to 56 s (30 k-points, spin-polarised) on 16 vCPUs, summing to 2.0 min.", "r²SCAN+rVV10 single point (16 atoms, 18 k-points): 64 s on 4 vCPUs (Intel Xeon).", "r²SCAN+rVV10 relaxation, 3 runs (16 atoms): from 33 s (18 k-points, 2 steps) to 3.1 min (18 k-points, 14 steps) on 16 vCPUs (Intel Xeon), summing to 5.6 min.", "r²SCAN+rVV10 single point with band energies, 3 runs (16 atoms, 24 k-points): from 20 s (bands at 15 k-points) to 49 s (bands at 113 k-points) on 16 vCPUs (Intel Xeon), summing to 93 s.", "r²SCAN+rVV10+SOC single point with band energies (16 atoms, 18 k-points, bands at 13 k-points): 63 s on 16 vCPUs (AMD EPYC).", "Together these used 2.8 vCPU-hours."]}}